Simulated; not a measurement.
{"formula": "In(IO3)3", "space_group": "R-3", "property": "large polarons", "method": {"name": "r²SCAN+rVV10, by Fröhlich's model and Feynman's solution of it, from the band masses, the Born charges and the vibrations at Γ, with the response to a field in r²SCAN", "program": "dft", "known_error": "In our tests on six simple semiconductors and halides, the electrons' coupling lay within 20% of the value that follows from measurements in five (listed by Devreese, arXiv:cond-mat/0004497) and was half of it in CuCl (whose measured phonon we took from memory), and holes, edges of d or f bands and compounds of Pb, Bi or Po weren't tested."}, "notes": ["Spin–orbit coupling is left out. Where an edge is made of the levels of In or I, other than s levels, it can change that carrier's mass severalfold, and the other values change with the mass.", "Masses are in electron masses, at the polar phonons' energy from each band edge, and α is the Fröhlich coupling. The model leaves out short-range forces, which can trap a carrier whatever its α.", "Here k is in the reciprocal vectors of the cell that is given.", "The remaining notes are on the crystal's structure and ground state.", "The gap in r²SCAN+rVV10 is typically 20 to 30% too narrow, by our tests."], "structure": {"cell": {"a": 9.715, "c": 14.076}, "sites": [["In", "6c", 0, 0, 0.1766], ["I", "18f", 0.0049, 0.2971, 0.5822], ["O", "18f", 0.0311, 0.1862, 0.2728], ["O", "18f", 0.0301, 0.7547, 0.5432], ["O", "18f", 0.0454, 0.201, 0.9086]], "relaxed_in": "r²SCAN+rVV10", "starting_structure": "a measured one from the Crystallography Open Database"}, "values": {"electron_frohlich_coupling": 3.11, "electron_polaron_binding_meV": 140, "electron_polaron_mass_m_e": 1.9, "hole_frohlich_coupling": null, "hole_polaron_binding_meV": null, "hole_polaron_mass_m_e": null, "mean_longitudinal_polar_phonon_meV": 43}, "ground_state": {"method": "r²SCAN+rVV10", "program": "dft", "energy_above_hull_meV_per_atom": 0, "magnetic_order": "none"}, "notes_on_the_results": {"notes": ["ε∞ is 3.94 and ε₀ is 11.9, and 1/ε∞ − 1/ε₀, as a mean over directions, is 0.166. The longitudinal polar modes that screen most lie between 19 and 104 meV. One mean stands for them only roughly.", "Electrons, at the zone-boundary point k = (0, 0, 1.5): the conductivity mass is 1.0, and α uses ⟨√m⟩² = 0.99. Summed over the polar modes, α is 3.11, and with a mean phonon of 43 meV the length √(ħ/2mω) is 9.4 Å. The polaron is bound by 140 meV, and its mass is 1.9.", "Holes, at a point near k = (0.07, 0.3, 0.94): the conductivity mass is 4.9, and α uses ⟨√m⟩² = 5.6. Summed over the polar modes, α is 7.47, and with a mean phonon of 43 meV the length √(ħ/2mω) is 3.9 Å. The polaron is bound by 383 meV, and its mass is 170. With the band's anisotropy, the coupling adds to the polaron's mass, to first order, as α = 9.60 would in a round band. By direction and band, the masses run from about 2.5 to 30 or more, so one mass stands for them only roughly. The polaron's binding and mass are unsure, since so strongly coupled a carrier may well trap itself and hop, which a large polaron's model doesn't describe. None of these numbers for the holes counts as a value, since in some directions their band turns back short of the energy at which its mass is fitted, so that the fitted masses jump from one direction to the next.", "Each band within 0.12 eV of an edge is calculated out to 0.4 Å⁻¹ from it, and interpolated smoothly between the calculated directions. The conductivity mass is from the carriers' mean squared speed in those bands, by Boltzmann's weights. Their kT is set to two fifths of the phonons' energy, so that a parabolic band's current would be carried at that energy.", "For the coupling and the range of masses, a band is taken as a parabola in each direction, which understates α and the polaron's mass where it flattens further out. Where it doesn't reach the phonons' energy, the parabola is fitted where it comes nearest to that, and is rough. In the coupling, a split-off band counts by its Boltzmann factor at 300 K, or is left out if it's over 0.04 eV away and flat in some direction. A polaron's mass is the conductivity mass times the factor that Feynman's whole solution gives for the ellipsoid that best fits its band."]}, "run_times": {"this_property": ["r²SCAN+rVV10 finite-difference Γ-point phonons with their ground state (26 atoms, 32 k-points): 1.9 min on 16 vCPUs (AMD EPYC).", "r²SCAN DFPT permittivity and Born charges with their ground state (26 atoms, 32 k-points, further k-points of its own for the field's response): 17 s on 16 vCPUs (AMD EPYC).", "r²SCAN+rVV10 single point with band energies, 2 runs (26 atoms, 32 k-points): 21 s (bands at 77 k-points) and 48 s (bands at 393 k-points) on 16 vCPUs.", "r²SCAN+rVV10 single point with band energies (26 atoms, 32 k-points, bands at 1 k-point): 11 s on 4 vCPUs (Intel Xeon).", "Together these used 55 vCPU-minutes."]}}